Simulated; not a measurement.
{"formula": "LiYO2", "space_group": "Pnma", "property": "band gap", "method": {"name": "HSE06, without phonons or spin–orbit coupling, but for the values that name the coupling", "program": "dft"}, "notes": ["HSE06's band edges were sought on its k-mesh, at points where the ground state's bands lie at or near their edges, and where its own levels pointed to a narrower gap. So a place that symmetry doesn't fix is usually taken from those bands, and is only rough.", "Coordinates of k are in the reciprocal axes of the conventional cell."], "values": {"band_gap_eV": 6.35, "gap_type": "indirect", "valence_top_at": "near k = (0, 0, 0.13)", "conduction_bottom_at": "Γ", "least_direct_gap_eV": 6.38, "least_direct_gap_at": "Γ", "band_gap_with_spin_orbit_eV": 6.35}, "structure": {"cell": {"a": 11.147, "b": 3.372, "c": 5.266}, "sites": [["Li", "4c", 0.0668, 0.25, 0.0956], ["Y", "4c", 0.3597, 0.25, 0.0449], ["O", "4c", 0.0268, 0.25, 0.7421], ["O", "4c", 0.2051, 0.25, 0.3058]], "relaxed_in": "r²SCAN", "starting_structure": "a calculated one from the Open Quantum Materials Database"}, "ground_state": {"method": "r²SCAN", "program": "dft", "energy_above_hull_meV_per_atom": 0, "band_gap_eV": 5.31, "magnetic_order": "none"}, "notes_on_the_results": {"notes": ["At their nearest, the two edges' k-points lie 0.16 Å⁻¹ apart.", "Spin–orbit coupling doesn't change the gap in r²SCAN on this structure, and so is taken not to change HSE06's."], "on_the_method": {"known_error": "In our tests on 19 crystals other than halides to which it gave over 6 eV, HSE06 missed the measured gap, mostly an edge of absorption, by 0.65 eV on average, and was usually too narrow."}}, "run_times": {"this_property": ["HSE06 single point with band energies (16 atoms, 24 k-points, bands at 6 k-points): 18 s on 16 vCPUs (Intel Xeon).", "r²SCAN+SOC single point with band energies (16 atoms, 48 k-points, with a search for the band edges over many further k-points): 14 s on 16 vCPUs (Intel Xeon).", "Together these used 8.5 vCPU-minutes.", "Of these, the runs added for a study of the band edges with spin–orbit coupling (methods run: r²SCAN+SOC) used 3.7 vCPU-minutes.", "A calculation may also rest on runs that weren't added for it."]}}